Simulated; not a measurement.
{"formula": "YMn4Ga8", "space_group": "I4/mmm", "property": "plasma frequency and Fermi velocity", "method": {"name": "r²SCAN", "program": "The DFT code and BoltzTraP2 26.3.1", "known_error": "In our tests on 28 metals, its plasma frequencies missed the measured ones by 13% in the median and were mostly too high, most of all in the magnets Fe and FeSn, at 1.7 and 2.6 times the measured."}, "notes": ["BoltzTraP2 interpolated the bands from 1240 irreducible k-points. The sums over the Fermi surface are at 300 K, without spin–orbit coupling, averaged over magnetic domains. The plasma frequency is Drude's, unscreened. All electrons are taken to have one mean free path λ, which isn't calculated. Correlations that make electrons heavier are left out.", "These are the figures of the magnetic order that is given, and can change much with that order.", "The remaining notes are on the crystal's structure and ground state.", "A non-collinear magnetic order, of which none was calculated, may be lower.", "r²SCAN can give a metal moments that are too large, or that the real one lacks, and can choose the wrong order."], "caution": "The crystal's structure or ground state is in some doubt; see the notes after the results.", "structure": {"cell": {"a": 8.827, "c": 5.311}, "sites": [["Y", "2a", 0, 0, 0], ["Mn", "8f", 0.25, 0.25, 0.25], ["Ga", "8i", 0.3397, 0, 0], ["Ga", "8j", 0.2704, 0.5, 0]], "relaxed_in": "r²SCAN", "starting_structure": "a calculated one from the Alexandria database"}, "values": {"plasma_frequency_eV": 1.77, "rms_fermi_velocity_1e5_m_per_s": 2.09, "resistivity_times_mean_free_path_1e-16_ohm_m2": 35.8, "lowest_plasma_frequency_eV": 1.67, "highest_plasma_frequency_eV": 1.82, "resistivity_times_mean_free_path_along_best_axis_1e-16_ohm_m2": 33.5, "resistivity_times_mean_free_path_along_worst_axis_1e-16_ohm_m2": 41.6}, "ground_state": {"method": "r²SCAN", "program": "dft", "energy_above_hull_meV_per_atom": 48, "magnetic_order": "antiferromagnetic"}, "notes_on_the_results": {"notes": ["The plasma frequency is 1.82 eV in the ab plane and 1.67 along c, with a root mean square of 1.77. On their own k-mesh, these sums have 0.44 states per eV and atom at the Fermi level.", "The resistivity times λ is 33.5 × 10⁻¹⁶ Ω m² in the ab plane and 41.6 along c, with a harmonic mean of 35.8.", "The remaining notes are on the crystal's structure and ground state.", "In its magnetic order, a distortion shifts atoms by up to 0.05 Å, which is averaged out in the structure that is given."]}, "run_times": {"this_property": ["r²SCAN single point with band energies, 9 runs (26 atoms, 324 k-points, spin-polarised): from 3.6 min (bands at 55 k-points) to 8.6 min (bands at 398 k-points) on 16 vCPUs (AMD EPYC), summing to 62 min.", "BoltzTraP2, band interpolation and Boltzmann transport, 4 runs (26 atoms, 18 bands): from 3 s (55 irreducible k-points) to 14 s (1,240 irreducible k-points) on 4 vCPUs, summing to 24 s.", "Together these used 17 vCPU-hours."]}}